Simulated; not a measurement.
{"material": "amorphous SiO₂/largely crystalline HfO₂ with an oxide layer of 50% Sm and 50% Ti", "family": "dipole layers between amorphous silica and largely crystalline hafnia", "design": {"dopant": "Ti", "codopant": "Sm", "share": 50}, "added_cations_1e14_per_cm2": {"Sm": 3.63, "Ti": 3.63}, "method": "Learned potentials made this structure. NEP89 quenched the two films, and PET-MAD relaxed them, and then, with every mass set to 25 u, melted the middle of the stack at 5000 K, held it at 3200 K for 4.5 ps, cooled it to 1400 K in 9 ps and then to 100 K, and relaxed it. r²SCAN in our DFT code at 500 eV (PAW, Γ point, dipole correction) then relaxed it for up to 12 steps, towards 0.12 eV/Å. Atoms tagged 0 stayed where the potentials put them, and those tagged 2 moved as one body. The undoped stacks' and crystalline oxides' values were calculated beforehand in our DFT code, with the same PAW files. A threshold shift is the vacuum step of a blank, which is the same stack with a layer of HfO₂, less this stack's. The learned potential is poor for open 4f shells, so it melted Y in place of Sm, and only the DFT relaxation tells the two apart. There Sm is trivalent, with its 4f electrons held in the core, so their levels are left out of the gap.", "check_against_measurements": "This method missed its check: for six elements, differences between mean shifts were 0.32 V off, where 0.25 was allowed and predicting no change gives 0.44. That supports a large change's direction, and not its size. The other quantities are unchecked. No measured shift was compared for Sm. Measured with Ti alone, in other stacks: about +0.25 V for 1 nm of its oxide (Maeng et al., Applied Physics Letters 96, 082905, 2010).", "limits": "There is no silicon channel, gate metal or fixed charge, and the layer was put at the interface by hand. The potentials have no explicit long-range electrostatics. PET-MAD's energies favour large dipoles more than r²SCAN's do, so it probably exaggerates differences between layers. The slab's free faces can set its gap. The melt's height is fixed by an assumed volume for each oxide, which the added thickness mostly repeats.", "note": "This is one small glass. Its step scatters from glass to glass by 0.6 to 1.2 V, depending on the layer, so only the mean of many is a prediction. A state's shares are as our DFT code divides it among the atoms, and another division would give other shares.", "caution": "Some of these results are doubtful; see the notes after them.", "zero_of_the_shifts": "The blank only adds HfO₂ to HfO₂, which should shift nothing, yet its vacuum step lies 0.26 ± 0.05 V from that of the stack with no layer, for an unknown cause. So the zero of these shifts is unsure by about that much, and those from the blank were mostly more negative than the measured ones. This layer's mean shift is negative from the blank and positive from the stack with no layer, so the calculation doesn't show which way it moves a threshold.", "threshold_shift_of_all_cells_V": {"mean": -0.202, "standard_error": 0.065, "cells": 126, "mean_from_the_stack_with_no_layer": 0.062}, "r2SCAN": {"vacuum_step_hafnia_less_silica_eV": -1.204, "slab_gap_eV": 3.672, "highest_filled_state_shares": {"Si": 0.0, "O": 0.95, "Hf": 0.04, "Sm": 0.01, "Ti": 0.01}, "lowest_empty_state_shares": {"Si": 0.0, "O": 0.23, "Hf": 0.06, "Sm": 0.0, "Ti": 0.71}, "threshold_shift_V": -0.713, "largest_force_left_eV_per_angstrom": 0.086, "dopants": {"Sm": {"effective_coordination_number": 5.07, "oxygen_bond_angstrom": 2.333, "share_of_its_oxygens_on_Si": 0.28, "share_of_its_oxygens_on_Hf": 0.56}, "Ti": {"effective_coordination_number": 4.63, "oxygen_bond_angstrom": 1.886, "share_of_its_oxygens_on_Si": 0.2, "share_of_its_oxygens_on_Hf": 0.7}}, "Si_O_Si_bridges": 44, "oxygens_on_one_Si": 8, "O_O_bonds": 0}, "structure_from_the_learned_potentials": {"cell_angstrom": [10.5, 10.5, 29.0], "elements": "Si Si O O Si O Si O O O O O Si O O O Si O O O O Si O O Si O O O O O Si O O O O O O Si O O Si O O O Si O O O O O O Si O Si O O O Si O Si Si O Si Si Si Si Si O Si O Si O O O O Hf O Hf O O Hf O O Hf Hf Hf O Hf Hf O Hf O O O O O O O O Hf Hf O O O Hf Hf O Hf O O O O O Hf O O Hf Hf O O O Hf O O O O O Hf O O O Hf Hf O O O O Hf Hf Hf O O O O O Sm O Ti O Sm O O O O O O Ti Sm O O O O Ti Ti O Sm", "tags": "1110110010101001010011110011100110001110111001110010000001111010000001102221222211111211211112222121222122122211211222111121112111222122112121211111111111111111111111", "positions_angstrom": [[10.069, 7.154, 11.573], [0.658, 4.186, 11.44], [9.588, 7.403, 10.036], [8.092, 8.083, 7.706], [0.199, 2.791, 8.982], [8.829, 7.35, 12.568], [3.524, 4.917, 7.731], [3.116, 3.634, 6.787], [2.177, 9.473, 10.428], [4.098, 6.416, 5.24], [3.537, 1.982, 13.396], [0.769, 2.7, 5.81], [1.525, 9.605, 11.914], [2.774, 8.664, 6.209], [2.64, 6.227, 7.372], [7.434, 1.392, 9.799], [5.498, 5.743, 5.872], [0.368, 4.143, 9.851], [1.29, 6.825, 5.284], [4.812, 10.078, 5.804], [4.812, 9.278, 10.356], [4.824, 3.612, 9.832], [0.365, 5.713, 11.872], [3.379, 1.118, 10.757], [6.309, 0.128, 5.998], [5.06, 5.32, 7.378], [5.575, 8.009, 12.574], [2.557, 9.618, 13.137], [3.51, 4.401, 9.253], [6.863, 2.955, 7.441], [2.055, 2.389, 6.766], [5.121, 2.212, 9.044], [4.008, 7.571, 14.803], [10.346, 6.828, 7.625], [1.585, 2.335, 8.325], [8.13, 5.674, 8.719], [0.703, 0.52, 12.137], [7.29, 0.643, 11.241], [6.12, 1.24, 12.185], [6.619, 6.899, 5.816], [10.108, 1.543, 11.59], [10.238, 1.625, 9.991], [6.543, 7.082, 10.341], [3.594, 10.123, 8.239], [2.75, 7.057, 5.978], [7.85, 4.911, 11.472], [6.073, 4.554, 9.681], [7.232, 9.538, 11.116], [6.418, 1.572, 5.238], [9.166, 7.465, 5.384], [8.637, 1.101, 12.032], [3.431, 10.082, 6.632], [10.021, 4.987, 5.873], [7.791, 7.989, 6.098], [2.642, 0.963, 6.268], [6.151, 4.342, 5.264], [6.517, 0.387, 7.583], [5.353, 8.207, 14.171], [0.587, 8.315, 12.023], [3.536, 10.192, 9.894], [3.36, 2.366, 11.852], [9.66, 3.036, 7.794], [7.218, 5.565, 10.137], [9.029, 7.041, 8.545], [10.364, 6.546, 6.014], [6.956, 3.012, 5.808], [6.589, 1.735, 8.468], [8.534, 3.008, 5.411], [9.867, 3.431, 6.219], [10.116, 3.104, 12.211], [6.022, 8.432, 11.07], [7.341, 9.453, 5.545], [5.972, 7.337, 23.755], [8.365, 9.086, 21.748], [3.165, 0.336, 23.703], [5.607, 7.307, 18.363], [5.643, 2.087, 21.944], [9.782, 0.333, 22.234], [5.972, 0.337, 23.756], [3.115, 9.087, 21.746], [8.48, 7.453, 14.477], [9.413, 9.198, 18.134], [1.971, 7.069, 19.94], [8.688, 0.901, 16.043], [9.734, 4.733, 15.976], [7.116, 9.086, 23.333], [5.061, 9.825, 14.453], [8.309, 2.065, 19.659], [4.53, 7.336, 22.229], [4.041, 0.338, 20.013], [3.218, 2.248, 19.584], [3.853, 6.138, 17.993], [0.996, 6.742, 17.534], [5.643, 5.586, 21.943], [3.114, 2.088, 21.746], [0.723, 0.333, 23.759], [3.114, 5.59, 21.747], [9.414, 3.897, 20.133], [8.413, 3.837, 23.708], [7.875, 5.259, 19.405], [1.868, 5.584, 23.334], [5.972, 3.838, 23.757], [0.393, 9.085, 21.946], [1.417, 9.484, 18.549], [7.117, 5.586, 23.334], [1.868, 2.084, 23.334], [8.342, 5.258, 14.57], [7.117, 2.085, 23.334], [0.722, 3.834, 23.762], [3.163, 3.836, 23.702], [6.754, 8.966, 18.04], [6.76, 1.17, 16.918], [8.364, 2.087, 21.749], [0.118, 8.548, 16.637], [4.27, 9.029, 18.08], [3.164, 7.337, 23.705], [9.78, 7.334, 22.234], [4.531, 3.837, 22.23], [1.87, 8.429, 15.705], [9.59, 7.195, 20.077], [9.3, 5.197, 17.926], [2.951, 8.875, 19.608], [0.392, 5.584, 21.947], [4.459, 7.329, 20.117], [6.523, 5.589, 17.775], [9.96, 6.807, 15.632], [0.392, 2.085, 21.949], [5.586, 0.202, 18.273], [4.272, 3.967, 20.114], [1.497, 1.725, 18.821], [0.724, 7.334, 23.758], [1.869, 9.083, 23.333], [9.78, 3.834, 22.235], [1.885, 4.494, 19.307], [8.413, 7.337, 23.708], [8.414, 0.335, 23.706], [4.485, 2.019, 18.059], [8.167, 8.976, 19.591], [4.532, 0.338, 22.231], [0.42, 5.934, 19.201], [5.642, 9.087, 21.943], [9.647, 0.344, 20.116], [8.364, 5.588, 21.749], [1.135, 4.423, 15.546], [3.86, 4.113, 16.031], [5.759, 3.502, 16.945], [2.041, 3.394, 11.753], [0.245, 0.468, 18.428], [6.113, 2.866, 14.624], [7.881, 3.621, 13.292], [7.008, 0.387, 19.702], [7.507, 0.646, 14.369], [6.598, 7.636, 14.991], [9.095, 9.205, 15.349], [0.17, 0.278, 16.538], [6.987, 3.451, 19.103], [3.077, 9.53, 14.883], [2.678, 6.128, 16.13], [3.019, 0.563, 15.747], [9.091, 2.804, 15.36], [4.564, 3.353, 11.393], [7.077, 7.158, 19.767], [3.29, 5.592, 19.713], [5.875, 1.138, 14.039], [9.216, 1.694, 17.948], [2.562, 2.632, 15.272]]}, "structure_after_r2SCAN": {"cell_angstrom": [10.5, 10.5, 29.0], "elements": "Si Si O O Si O Si O O O O O Si O O O Si O O O O Si O O Si O O O O O Si O O O O O O Si O O Si O O O Si O O O O O O Si O Si O O O Si O Si Si O Si Si Si Si Si O Si O Si O O O O Hf O Hf O O Hf O O Hf Hf Hf O Hf Hf O Hf O O O O O O O O Hf Hf O O O Hf Hf O Hf O O O O O Hf O O Hf Hf O O O Hf O O O O O Hf O O O Hf Hf O O O O Hf Hf Hf O O O O O Sm O Ti O Sm O O O O O O Ti Sm O O O O Ti Ti O Sm", "tags": "1110110010101001010011110011100110001110111001110010000001111010000001102221222211111211211112222121222122122211211222111121112111222122112121211111111111111111111111", "positions_angstrom": [[10.068, 7.06, 11.554], [0.662, 4.097, 11.459], [9.624, 7.376, 10.02], [8.092, 8.083, 7.706], [0.193, 2.752, 8.976], [8.783, 7.26, 12.481], [3.524, 4.917, 7.731], [3.116, 3.634, 6.787], [2.087, 9.428, 10.326], [4.098, 6.416, 5.24], [3.563, 1.769, 13.325], [0.769, 2.7, 5.81], [1.497, 9.507, 11.839], [2.774, 8.664, 6.209], [2.64, 6.227, 7.372], [7.466, 1.407, 9.768], [5.498, 5.743, 5.872], [0.383, 4.076, 9.872], [1.29, 6.825, 5.284], [4.812, 10.078, 5.804], [4.722, 9.18, 10.385], [4.801, 3.577, 9.819], [0.362, 5.622, 11.891], [3.338, 1.066, 10.693], [6.309, 0.128, 5.998], [5.06, 5.32, 7.378], [5.711, 7.933, 12.547], [2.632, 9.559, 12.958], [3.5, 4.393, 9.252], [6.863, 2.955, 7.441], [2.055, 2.389, 6.766], [5.109, 2.18, 9.032], [3.927, 7.41, 14.573], [10.346, 6.828, 7.625], [1.585, 2.335, 8.325], [8.13, 5.674, 8.719], [0.649, 0.399, 12.119], [7.269, 0.575, 11.156], [6.07, 1.175, 12.052], [6.619, 6.899, 5.816], [10.095, 1.443, 11.537], [10.246, 1.543, 9.944], [6.483, 7.029, 10.261], [3.594, 10.123, 8.239], [2.75, 7.057, 5.978], [7.868, 4.873, 11.383], [6.06, 4.5, 9.657], [7.202, 9.486, 10.953], [6.418, 1.572, 5.238], [9.166, 7.465, 5.384], [8.612, 1.021, 11.962], [3.431, 10.082, 6.632], [10.021, 4.987, 5.873], [7.791, 7.989, 6.098], [2.642, 0.963, 6.268], [6.151, 4.342, 5.264], [6.517, 0.387, 7.583], [5.325, 8.065, 14.119], [0.604, 8.198, 12.022], [3.485, 10.128, 9.875], [3.36, 2.269, 11.823], [9.66, 3.036, 7.794], [7.196, 5.533, 10.088], [9.029, 7.041, 8.545], [10.364, 6.546, 6.014], [6.956, 3.012, 5.808], [6.589, 1.735, 8.468], [8.534, 3.008, 5.411], [9.867, 3.431, 6.219], [10.117, 2.987, 12.17], [6.001, 8.373, 11.009], [7.341, 9.453, 5.545], [5.909, 7.085, 23.476], [8.302, 8.834, 21.468], [3.102, 0.084, 23.423], [5.58, 7.088, 18.077], [5.58, 1.835, 21.665], [9.719, 0.081, 21.954], [5.909, 0.085, 23.476], [3.052, 8.836, 21.466], [8.321, 7.228, 14.361], [9.334, 9.027, 17.873], [1.93, 6.829, 19.674], [8.579, 0.647, 15.814], [9.562, 4.51, 15.764], [7.053, 8.834, 23.053], [5.024, 9.658, 14.417], [8.22, 1.855, 19.399], [4.467, 7.085, 21.949], [3.963, 0.082, 19.733], [3.138, 2.013, 19.315], [3.858, 5.863, 17.712], [0.919, 6.622, 17.311], [5.58, 5.334, 21.664], [3.051, 1.836, 21.467], [0.66, 0.082, 23.479], [3.051, 5.338, 21.467], [9.365, 3.648, 19.871], [8.35, 3.586, 23.428], [7.838, 5.066, 19.19], [1.805, 5.332, 23.054], [5.909, 3.586, 23.478], [0.33, 8.833, 21.666], [1.354, 9.288, 18.295], [7.054, 5.334, 23.054], [1.805, 1.832, 23.054], [8.121, 5.074, 14.445], [7.054, 1.834, 23.054], [0.659, 3.583, 23.482], [3.1, 3.585, 23.422], [6.69, 8.769, 17.792], [6.665, 0.926, 16.667], [8.301, 1.836, 21.47], [0.034, 8.354, 16.384], [4.186, 8.768, 17.775], [3.101, 7.085, 23.425], [9.717, 7.082, 21.954], [4.468, 3.586, 21.95], [1.695, 8.219, 15.323], [9.524, 6.948, 19.805], [9.264, 4.976, 17.703], [2.891, 8.638, 19.321], [0.329, 5.333, 21.667], [4.405, 7.087, 19.828], [6.548, 5.403, 17.524], [9.83, 6.599, 15.448], [0.329, 1.833, 21.669], [5.489, -0.035, 18.005], [4.201, 3.712, 19.834], [1.43, 1.549, 18.483], [0.661, 7.082, 23.479], [1.806, 8.831, 23.053], [9.717, 3.582, 21.955], [1.843, 4.281, 18.959], [8.35, 7.085, 23.428], [8.351, 0.083, 23.426], [4.394, 1.775, 17.812], [8.089, 8.788, 19.328], [4.469, 0.086, 21.951], [0.38, 5.719, 18.942], [5.58, 8.836, 21.663], [9.587, 0.129, 19.846], [8.301, 5.337, 21.469], [0.937, 4.233, 15.298], [3.663, 3.861, 15.808], [5.658, 3.359, 16.72], [2.044, 3.31, 11.812], [0.178, 0.273, 18.156], [5.987, 2.67, 14.486], [7.737, 3.366, 13.092], [6.921, 0.183, 19.432], [7.409, 0.47, 14.136], [6.468, 7.441, 15.044], [8.949, 9.009, 15.158], [0.114, 0.092, 16.262], [6.918, 3.269, 18.919], [3.018, 9.312, 14.731], [2.54, 5.904, 15.822], [2.958, 0.265, 15.694], [8.974, 2.575, 15.137], [4.539, 3.298, 11.38], [7.019, 6.966, 19.514], [3.256, 5.359, 19.418], [5.753, 0.962, 13.91], [9.126, 1.468, 17.687], [2.307, 2.326, 15.165]]}, "notes_on_the_results": {"known_limit": "Where our DFT code holds a lanthanide's 4f shell in the core, it uses pslibrary's PAW files with an added f projector. That projector was set by agreement with VASP, so a repeat in VASP isn't wholly independent. "}, "run_times": ["melt and quench of 2 cells with the learned potential PET-MAD, 64 runs (166 atoms): 2,433 to 7,972 s each on 4 vCPUs (AMD EPYC, Intel Xeon).", "r²SCAN relaxation in our DFT code, 128 runs (166 atoms): 126 to 1,040 s each on 16 vCPUs (AMD EPYC, Intel Xeon).", "HSE06 single point in our DFT code, 4 runs (166 atoms): 474 to 921 s each on 16 vCPUs (AMD EPYC)."]}